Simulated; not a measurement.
{"material": "amorphous Sc₀.₆Nb₀.₄O₁.₃₈N₀.₃₅ on GaN", "family": "amorphous insulators on GaN and silicon carbide", "design": {"channel": "GaN", "host": "Sc", "guest": "Nb", "share": 0.4, "nitrogen": 0.2}, "what": "one periodic stack of amorphous Sc₀.₆Nb₀.₄O₁.₃₈N₀.₃₅ and GaN(0001), with two interfaces", "formula": "Ga120Nb16Sc24H18N136O61", "method": "Quenched from the melt with the learned potential PET-MAD, and partly relaxed in r²SCAN with the channel's inner planes held. The barriers use this stack's line-up, HSE06 edges for the channel, and dielectric-dependent PBE0 edges for the vibrating glass. The channel is two mirrored halves, whose backs are capped with hydrogen and face each other across a gap.", "check_against_measurements": {"summary": "Barriers for holes were compared with 18 photoemission values from three groups, mostly of simple oxides on GaN. A change of insulator within one group's values was 0.63 eV off, against 1.03 eV for predicting no change, but among the metal oxides alone it was hardly better than predicting no change. Barriers for electrons failed the same check (1.6 eV off, no better than no change), and oxynitrides, the interface's own dipole and the other properties are unchecked.", "properties": {"barrier for holes": {"bar": "missed, with an error in a change of 0.63 eV, where 0.5 was allowed and predicting no change gives 1.03", "least_change_taken_as_resolved": "0.65 eV"}}, "failed": {"barrier for electrons": "an error in a change of 1.63 eV, against a bar of 0.50 and 1.60 for predicting no change"}}, "known_limit": "Against 12 measured cases on GaN and SiC, ten of this method's conduction edges were within about 0.8 eV, as often high as low. MgO's was about 3 eV too low, and that of an oxide of Al and Ti 1.5 eV too high. So a change in the barrier for electrons between insulators was no better than predicting none.", "caveats": ["By our own rule, a cell is partly crystallised if its cations' strongest Bragg peak is over half a perfect crystal's. Glassy ones have 0.15 to 0.4 of it, and some lie between.", "The hybrid's gaps of these glasses can miss those of real films by about 2 eV either way. Silica's is 9.9 eV against a measured 8.9 (Afanas'ev and Stesmans, 2000), and MgO's barriers on GaN are 2.3 eV for holes and 0.1 for electrons, against a measured 1.2 and 2.8 (Supardan and colleagues, 2019)."], "quench_ps": 13.8, "partly_crystallised": false, "strongest_bragg_peak_of_the_cations": 0.302, "barriers_ev": {"electrons": 1.24, "holes": -0.28}, "r2scan_gap_at_one_k_point_ev": 1.747, "largest_force_left_ev_angstrom": 0.071, "structure_from_learned_potential": {"lattice_angstrom": [[9.567, 5.524, 0.0], [-9.567, 5.524, 0.0], [0.0, 0.0, 46.72]], "sites_fractional": [["Ga", 0.9989, 0.4956, 0.6009], ["Ga", 0.1675, 0.8324, 0.5997], ["Ga", 0.0011, 0.9973, 0.6002], ["Ga", 0.1666, 0.3292, 0.5981], ["Ga", 0.3319, 0.6639, 0.5999], ["Ga", 0.333, 0.1624, 0.6], ["Ga", 0.5016, 0.4987, 0.5998], ["Ga", 0.6652, 0.8321, 0.5996], ["Ga", 0.4997, 0.9979, 0.6025], ["Ga", 0.6683, 0.3301, 0.6001], ["Ga", 0.8312, 0.6625, 0.599], ["Ga", 0.8336, 0.1656, 0.6007], ["N", 0.1643, 0.663, 0.5874], ["N", 0.3356, 0.9983, 0.5867], ["N", 0.1676, 0.1632, 0.586], ["N", 0.335, 0.4987, 0.5862], ["N", 0.4966, 0.8319, 0.5869], ["N", 0.5014, 0.3311, 0.5872], ["N", 0.6657, 0.666, 0.5862], ["N", 0.8345, 0.9993, 0.5874], ["N", 0.6658, 0.1629, 0.5869], ["N", 0.8345, 0.4959, 0.5865], ["N", 0.9984, 0.829, 0.5866], ["N", 0.9992, 0.3304, 0.5864], ["Ga", 0.1661, 0.666, 0.5451], ["Ga", 0.3344, 0.9999, 0.545], ["Ga", 0.1669, 0.1659, 0.5445], ["Ga", 0.334, 0.5003, 0.5446], ["Ga", 0.4993, 0.8337, 0.5451], ["Ga", 0.5003, 0.333, 0.545], ["Ga", 0.6664, 0.6667, 0.5446], ["Ga", 0.8338, 0.0003, 0.5452], ["Ga", 0.6662, 0.1657, 0.5452], ["Ga", 0.8337, 0.4992, 0.5448], ["Ga", 0.9999, 0.8328, 0.5448], ["Ga", 0.9994, 0.3329, 0.5447], ["N", 0.0, 0.5, 0.5313], ["N", 0.1667, 0.8333, 0.5313], ["N", 0.0, 0.0, 0.5313], ["N", 0.1667, 0.3333, 0.5313], ["N", 0.3333, 0.6667, 0.5313], ["N", 0.3333, 0.1667, 0.5313], ["N", 0.5, 0.5, 0.5313], ["N", 0.6667, 0.8333, 0.5313], ["N", 0.5, 0.0, 0.5313], ["N", 0.6667, 0.3333, 0.5313], ["N", 0.8333, 0.6667, 0.5313], ["N", 0.8333, 0.1667, 0.5313], ["Ga", 0.0, 0.5, 0.4894], ["Ga", 0.1667, 0.8333, 0.4894], ["Ga", 0.0, 0.0, 0.4894], ["Ga", 0.1667, 0.3333, 0.4894], ["Ga", 0.3333, 0.6667, 0.4894], ["Ga", 0.3333, 0.1667, 0.4894], ["Ga", 0.5, 0.5, 0.4894], ["Ga", 0.6667, 0.8333, 0.4894], ["Ga", 0.5, 0.0, 0.4894], ["Ga", 0.6667, 0.3333, 0.4894], ["Ga", 0.8333, 0.6667, 0.4894], ["Ga", 0.8333, 0.1667, 0.4894], ["N", 0.1667, 0.6667, 0.4757], ["N", 0.3333, 1.0, 0.4757], ["N", 0.1667, 0.1667, 0.4757], ["N", 0.3333, 0.5, 0.4757], ["N", 0.5, 0.8333, 0.4757], ["N", 0.5, 0.3333, 0.4757], ["N", 0.6667, 0.6667, 0.4757], ["N", 0.8333, 1.0, 0.4757], ["N", 0.6667, 0.1667, 0.4757], ["N", 0.8333, 0.5, 0.4757], ["N", 0.0, 0.8333, 0.4757], ["N", 1.0, 0.3333, 0.4757], ["Ga", 0.1667, 0.6667, 0.4338], ["Ga", 0.3333, 1.0, 0.4338], ["Ga", 0.1667, 0.1667, 0.4338], ["Ga", 0.3333, 0.5, 0.4338], ["Ga", 0.5, 0.8333, 0.4338], ["Ga", 0.5, 0.3333, 0.4338], ["Ga", 0.6667, 0.6667, 0.4338], ["Ga", 0.8333, 1.0, 0.4338], ["Ga", 0.6667, 0.1667, 0.4338], ["Ga", 0.8333, 0.5, 0.4338], ["Ga", 0.0, 0.8333, 0.4338], ["Ga", 1.0, 0.3333, 0.4338], ["N", 0.0, 0.5, 0.4201], ["N", 0.1667, 0.8333, 0.4201], ["N", 0.0, 0.0, 0.4201], ["N", 0.1667, 0.3333, 0.4201], ["N", 0.3333, 0.6667, 0.4201], ["N", 0.3333, 0.1667, 0.4201], ["N", 0.5, 0.5, 0.4201], ["N", 0.6667, 0.8333, 0.4201], ["N", 0.5, 0.0, 0.4201], ["N", 0.6667, 0.3333, 0.4201], ["N", 0.8333, 0.6667, 0.4201], ["N", 0.8333, 0.1667, 0.4201], ["Ga", 0.0, 0.5, 0.3782], ["Ga", 0.1667, 0.8333, 0.3782], ["Ga", 0.0, 0.0, 0.3782], ["Ga", 0.1667, 0.3333, 0.3782], ["Ga", 0.3333, 0.6667, 0.3782], ["Ga", 0.3333, 0.1667, 0.3782], ["Ga", 0.5, 0.5, 0.3782], ["Ga", 0.6667, 0.8333, 0.3782], ["Ga", 0.5, 0.0, 0.3782], ["Ga", 0.6667, 0.3333, 0.3782], ["Ga", 0.8333, 0.6667, 0.3782], ["Ga", 0.8333, 0.1667, 0.3782], ["N", 0.1667, 0.6667, 0.3645], ["N", 0.3333, 1.0, 0.3645], ["N", 0.1667, 0.1667, 0.3645], ["N", 0.3333, 0.5, 0.3645], ["N", 0.5, 0.8333, 0.3645], ["N", 0.5, 0.3333, 0.3645], ["N", 0.6667, 0.6667, 0.3645], ["N", 0.8333, 1.0, 0.3645], ["N", 0.6667, 0.1667, 0.3645], ["N", 0.8333, 0.5, 0.3645], ["N", 0.0, 0.8333, 0.3645], ["N", 1.0, 0.3333, 0.3645], ["H", 0.3333, 1.0, 0.3427], ["H", 0.1667, 0.1667, 0.3427], ["H", 0.3333, 0.5, 0.3427], ["H", 0.5, 0.8333, 0.3427], ["H", 0.6667, 0.6667, 0.3427], ["H", 0.6667, 0.1667, 0.3427], ["H", 0.8333, 0.5, 0.3427], ["H", 0.0, 0.8333, 0.3427], ["H", 1.0, 0.3333, 0.3427], ["Ga", 0.9981, 0.5036, 0.9981], ["Ga", 0.1677, 0.8336, 0.0073], ["Ga", 0.9988, 0.0047, 0.0063], ["Ga", 0.1647, 0.3433, 0.9989], ["Ga", 0.337, 0.6704, 0.0017], ["Ga", 0.3349, 0.1721, 0.9998], ["Ga", 0.4986, 0.5001, 0.0015], ["Ga", 0.6608, 0.8337, 0.9992], ["Ga", 0.5, 0.0031, 0.001], ["Ga", 0.6675, 0.3358, 0.9985], ["Ga", 0.8254, 0.6662, 0.9983], ["Ga", 0.8366, 0.1706, 0.9955], ["N", 0.166, 0.6669, 0.0147], ["N", 0.3315, 0.0038, 0.0143], ["N", 0.1662, 0.1727, 0.0128], ["N", 0.3332, 0.5025, 0.0149], ["N", 0.5, 0.8384, 0.0149], ["N", 0.502, 0.3341, 0.0143], ["N", 0.6651, 0.6706, 0.014], ["N", 0.8299, 0.0004, 0.0128], ["N", 0.6703, 0.1696, 0.0123], ["N", 0.8323, 0.5039, 0.0129], ["N", 0.9982, 0.8344, 0.0123], ["N", 0.9964, 0.3365, 0.0131], ["Ga", 0.1662, 0.664, 0.0566], ["Ga", 0.3353, 0.0022, 0.0566], ["Ga", 0.1686, 0.1698, 0.0559], ["Ga", 0.3334, 0.5, 0.056], ["Ga", 0.5002, 0.8338, 0.0561], ["Ga", 0.5017, 0.3341, 0.0557], ["Ga", 0.6663, 0.6672, 0.0555], ["Ga", 0.8303, 0.0004, 0.0556], ["Ga", 0.6686, 0.1682, 0.0546], ["Ga", 0.8332, 0.4998, 0.0548], ["Ga", 0.9978, 0.8317, 0.0567], ["Ga", 0.9989, 0.3333, 0.0547], ["N", 0.0, 0.5, 0.0693], ["N", 0.1667, 0.8333, 0.0693], ["N", 0.0, 0.0, 0.0693], ["N", 0.1667, 0.3333, 0.0693], ["N", 0.3333, 0.6667, 0.0693], ["N", 0.3333, 0.1667, 0.0693], ["N", 0.5, 0.5, 0.0693], ["N", 0.6667, 0.8333, 0.0693], ["N", 0.5, 0.0, 0.0693], ["N", 0.6667, 0.3333, 0.0693], ["N", 0.8333, 0.6667, 0.0693], ["N", 0.8333, 0.1667, 0.0693], ["Ga", 0.0, 0.5, 0.1112], ["Ga", 0.1667, 0.8333, 0.1112], ["Ga", 0.0, 0.0, 0.1112], ["Ga", 0.1667, 0.3333, 0.1112], ["Ga", 0.3333, 0.6667, 0.1112], ["Ga", 0.3333, 0.1667, 0.1112], ["Ga", 0.5, 0.5, 0.1112], ["Ga", 0.6667, 0.8333, 0.1112], ["Ga", 0.5, 0.0, 0.1112], ["Ga", 0.6667, 0.3333, 0.1112], ["Ga", 0.8333, 0.6667, 0.1112], ["Ga", 0.8333, 0.1667, 0.1112], ["N", 0.1667, 0.6667, 0.1249], ["N", 0.3333, 1.0, 0.1249], ["N", 0.1667, 0.1667, 0.1249], ["N", 0.3333, 0.5, 0.1249], ["N", 0.5, 0.8333, 0.1249], ["N", 0.5, 0.3333, 0.1249], ["N", 0.6667, 0.6667, 0.1249], ["N", 0.8333, 1.0, 0.1249], ["N", 0.6667, 0.1667, 0.1249], ["N", 0.8333, 0.5, 0.1249], ["N", 0.0, 0.8333, 0.1249], ["N", 1.0, 0.3333, 0.1249], ["Ga", 0.1667, 0.6667, 0.1668], ["Ga", 0.3333, 1.0, 0.1668], ["Ga", 0.1667, 0.1667, 0.1668], ["Ga", 0.3333, 0.5, 0.1668], ["Ga", 0.5, 0.8333, 0.1668], ["Ga", 0.5, 0.3333, 0.1668], ["Ga", 0.6667, 0.6667, 0.1668], ["Ga", 0.8333, 1.0, 0.1668], ["Ga", 0.6667, 0.1667, 0.1668], ["Ga", 0.8333, 0.5, 0.1668], ["Ga", 0.0, 0.8333, 0.1668], ["Ga", 1.0, 0.3333, 0.1668], ["N", 0.0, 0.5, 0.1805], ["N", 0.1667, 0.8333, 0.1805], ["N", 0.0, 0.0, 0.1805], ["N", 0.1667, 0.3333, 0.1805], ["N", 0.3333, 0.6667, 0.1805], ["N", 0.3333, 0.1667, 0.1805], ["N", 0.5, 0.5, 0.1805], ["N", 0.6667, 0.8333, 0.1805], ["N", 0.5, 0.0, 0.1805], ["N", 0.6667, 0.3333, 0.1805], ["N", 0.8333, 0.6667, 0.1805], ["N", 0.8333, 0.1667, 0.1805], ["Ga", 0.0, 0.5, 0.2224], ["Ga", 0.1667, 0.8333, 0.2224], ["Ga", 0.0, 0.0, 0.2224], ["Ga", 0.1667, 0.3333, 0.2224], ["Ga", 0.3333, 0.6667, 0.2224], ["Ga", 0.3333, 0.1667, 0.2224], ["Ga", 0.5, 0.5, 0.2224], ["Ga", 0.6667, 0.8333, 0.2224], ["Ga", 0.5, 0.0, 0.2224], ["Ga", 0.6667, 0.3333, 0.2224], ["Ga", 0.8333, 0.6667, 0.2224], ["Ga", 0.8333, 0.1667, 0.2224], ["N", 0.1667, 0.6667, 0.2361], ["N", 0.3333, 1.0, 0.2361], ["N", 0.1667, 0.1667, 0.2361], ["N", 0.3333, 0.5, 0.2361], ["N", 0.5, 0.8333, 0.2361], ["N", 0.5, 0.3333, 0.2361], ["N", 0.6667, 0.6667, 0.2361], ["N", 0.8333, 1.0, 0.2361], ["N", 0.6667, 0.1667, 0.2361], ["N", 0.8333, 0.5, 0.2361], ["N", 0.0, 0.8333, 0.2361], ["N", 1.0, 0.3333, 0.2361], ["H", 0.3333, 1.0, 0.2579], ["H", 0.1667, 0.1667, 0.2579], ["H", 0.3333, 0.5, 0.2579], ["H", 0.5, 0.8333, 0.2579], ["H", 0.6667, 0.6667, 0.2579], ["H", 0.6667, 0.1667, 0.2579], ["H", 0.8333, 0.5, 0.2579], ["H", 0.0, 0.8333, 0.2579], ["H", 1.0, 0.3333, 0.2579], ["O", 0.283, 0.9972, 0.879], ["O", 0.586, 0.5993, 0.8039], ["O", 0.9958, 0.326, 0.6883], ["Sc", 0.7119, 0.6139, 0.7732], ["Nb", 0.7421, 0.5358, 0.8748], ["Sc", 0.9227, 0.1362, 0.8439], ["N", 0.1471, 0.1407, 0.6896], ["N", 0.2514, 0.3088, 0.7377], ["Sc", 0.5028, 0.6705, 0.663], ["O", 0.4677, 0.1755, 0.8017], ["N", 0.1094, 0.7018, 0.8595], ["N", 0.2642, 0.3566, 0.806], ["Nb", 0.2466, 0.1175, 0.7282], ["Nb", 0.6512, 0.2734, 0.815], ["N", 0.6265, 0.385, 0.8477], ["O", 0.0611, 0.389, 0.7773], ["O", 0.7947, 0.6207, 0.6371], ["Sc", 0.4692, 0.4397, 0.8309], ["O", 0.2059, 0.1184, 0.7731], ["N", 0.1819, 0.3885, 0.9597], ["O", 0.142, 0.1912, 0.918], ["O", 0.4016, 0.8973, 0.7673], ["O", 0.3169, 0.6397, 0.6401], ["N", 0.3232, 0.4893, 0.6857], ["Sc", 0.4827, 0.8552, 0.9376], ["O", 0.3672, 0.6708, 0.8052], ["O", 0.0769, 0.4185, 0.9082], ["Nb", 0.1711, 0.5352, 0.9414], ["Nb", 0.2737, 0.8212, 0.8775], ["Nb", 0.4398, 0.7546, 0.7705], ["O", 0.5032, 0.4937, 0.6402], ["O", 0.0215, 0.9915, 0.639], ["O", 0.8487, 0.776, 0.7415], ["Sc", 0.723, 0.759, 0.8312], ["N", 0.0146, 0.5373, 0.9579], ["O", 0.8639, 0.1597, 0.9577], ["Sc", 0.6136, 0.6535, 0.9381], ["Sc", 0.0337, 0.4823, 0.8721], ["Nb", 0.8262, 0.3211, 0.6665], ["N", 0.7332, 0.4471, 0.7896], ["O", 0.6738, 0.3347, 0.958], ["O", 0.3493, 0.1863, 0.9611], ["Sc", 0.2144, 0.137, 0.8855], ["Sc", 0.9921, 0.9399, 0.7737], ["Nb", 0.9972, 0.1559, 0.7044], ["N", 0.3191, 0.6126, 0.7441], ["O", 0.8127, 0.4723, 0.6851], ["O", 0.3023, 0.0339, 0.6908], ["O", 0.8016, 0.6615, 0.9594], ["O", 0.347, 0.2373, 0.8516], ["N", 0.1789, 0.3394, 0.6386], ["O", 0.6417, 0.8316, 0.6384], ["O", 0.5771, 0.8113, 0.9038], ["Sc", 0.3332, 0.3163, 0.6633], ["Sc", 0.4828, 0.1434, 0.6678], ["O", 0.9899, 0.0977, 0.7423], ["O", 0.6792, 0.3277, 0.6407], ["Sc", 0.9708, 0.2125, 0.9222], ["O", 0.6795, 0.1719, 0.686], ["O", 0.6621, 0.6472, 0.6857], ["O", 0.4121, 0.1504, 0.7403], ["O", 0.4251, 0.2505, 0.9077], ["Sc", 0.6449, 0.9974, 0.8753], ["Sc", 0.493, 0.1826, 0.8728], ["O", 0.7973, 0.2588, 0.7976], ["Nb", 0.3763, 0.4998, 0.7271], ["Sc", 0.821, 0.511, 0.9373], ["Sc", 0.196, 0.13, 0.8218], ["Nb", 0.1731, 0.4712, 0.66], ["O", 0.2812, 0.7296, 0.9118], ["O", 0.2581, 0.5465, 0.8601], ["O", 0.5375, 0.0645, 0.9047], ["O", 0.6292, 0.8294, 0.7588], ["Sc", 0.1827, 0.5028, 0.8167], ["Sc", 0.9882, 0.7328, 0.7252], ["O", 0.0694, 0.09, 0.8556], ["O", 0.9984, 0.4689, 0.6415], ["O", 0.4346, 0.8281, 0.8614], ["O", 0.82, 0.1734, 0.6406], ["Nb", 0.0176, 0.7485, 0.8226], ["O", 0.0079, 0.1078, 0.8006], ["N", 0.858, 0.4814, 0.892], ["O", 0.5659, 0.5767, 0.7383], ["O", 0.9386, 0.5515, 0.7441], ["O", 0.5097, 0.337, 0.6819], ["O", 0.8572, 0.7063, 0.8539], ["O", 0.4921, 0.4922, 0.9624], ["O", 0.4819, 0.0042, 0.9619], ["Nb", 0.9092, 0.4582, 0.7795], ["O", 0.6193, 0.1381, 0.8477], ["O", 0.0095, 0.8103, 0.6865], ["N", 0.038, 0.5996, 0.8045], ["O", 0.8504, 0.1311, 0.8862], ["O", 0.1794, 0.8537, 0.6388], ["Nb", 0.1336, 0.9553, 0.6638], ["O", 0.8315, 0.0029, 0.6933], ["Sc", 0.3311, 0.3395, 0.9374], ["Sc", 0.6893, 0.7949, 0.7204], ["Nb", 0.6793, 0.5105, 0.6663], ["O", 0.7423, 0.9431, 0.8421], ["O", 0.6825, 0.5573, 0.9116], ["Nb", 0.1403, 0.2721, 0.7757], ["O", 0.334, 0.1574, 0.6401], ["O", 0.0099, 0.3521, 0.8408], ["O", 0.1346, 0.9188, 0.7424], ["O", 0.3982, 0.5356, 0.9141], ["O", 0.336, 0.693, 0.9625], ["O", 0.5146, 0.012, 0.6423], ["O", 0.5575, 0.8189, 0.6925], ["Nb", 0.4332, 0.6446, 0.8799], ["Sc", 0.5039, 0.1708, 0.9387], ["N", 0.8741, 0.7696, 0.7998], ["Sc", 0.6653, 0.9865, 0.6653], ["Sc", 0.3275, 0.016, 0.7783], ["N", 0.162, 0.9241, 0.8104], ["O", 0.6271, 0.8192, 0.9603], ["N", 0.5541, 0.6047, 0.8599]]}, "structure_after_r2scan": {"lattice_angstrom": [[9.567, 5.524, 0.0], [-9.567, 5.524, 0.0], [0.0, 0.0, 46.72]], "sites_fractional": [["Ga", 0.9991, 0.4945, 0.6013], ["Ga", 0.1676, 0.8314, 0.5999], ["Ga", 0.0012, 0.9962, 0.6006], ["Ga", 0.1668, 0.3283, 0.5985], ["Ga", 0.3322, 0.6628, 0.6001], ["Ga", 0.3332, 0.1614, 0.6003], ["Ga", 0.5016, 0.4975, 0.6], ["Ga", 0.6652, 0.831, 0.5998], ["Ga", 0.4997, 0.9969, 0.6027], ["Ga", 0.6682, 0.3289, 0.6004], ["Ga", 0.8314, 0.6614, 0.5995], ["Ga", 0.8333, 0.1646, 0.6009], ["N", 0.1645, 0.6621, 0.5875], ["N", 0.3355, 0.9972, 0.5867], ["N", 0.1677, 0.1621, 0.5862], ["N", 0.3353, 0.4979, 0.5862], ["N", 0.4968, 0.8309, 0.5869], ["N", 0.5015, 0.3301, 0.5872], ["N", 0.6661, 0.665, 0.5863], ["N", 0.8347, 0.9985, 0.5875], ["N", 0.6658, 0.1621, 0.587], ["N", 0.8347, 0.495, 0.5867], ["N", 0.9985, 0.828, 0.5867], ["N", 0.9994, 0.3296, 0.5865], ["Ga", 0.1661, 0.6659, 0.5453], ["Ga", 0.3345, 0.9999, 0.5452], ["Ga", 0.167, 0.1659, 0.5448], ["Ga", 0.334, 0.5002, 0.5448], ["Ga", 0.4993, 0.8337, 0.5453], ["Ga", 0.5003, 0.3329, 0.5452], ["Ga", 0.6664, 0.6666, 0.5448], ["Ga", 0.8338, 0.0003, 0.5454], ["Ga", 0.6661, 0.1657, 0.5454], ["Ga", 0.8337, 0.4991, 0.5451], ["Ga", 0.9998, 0.8328, 0.545], ["Ga", 0.9994, 0.3329, 0.545], ["N", 0.0, 0.5, 0.5313], ["N", 0.1667, 0.8333, 0.5313], ["N", 0.0, 0.0, 0.5313], ["N", 0.1667, 0.3333, 0.5313], ["N", 0.3333, 0.6667, 0.5313], ["N", 0.3333, 0.1667, 0.5313], ["N", 0.5, 0.5, 0.5313], ["N", 0.6667, 0.8333, 0.5313], ["N", 0.5, 0.0, 0.5313], ["N", 0.6667, 0.3333, 0.5313], ["N", 0.8333, 0.6667, 0.5313], ["N", 0.8333, 0.1667, 0.5313], ["Ga", 0.0, 0.5, 0.4894], ["Ga", 0.1667, 0.8333, 0.4894], ["Ga", 0.0, 0.0, 0.4894], ["Ga", 0.1667, 0.3333, 0.4894], ["Ga", 0.3333, 0.6667, 0.4894], ["Ga", 0.3333, 0.1667, 0.4894], ["Ga", 0.5, 0.5, 0.4894], ["Ga", 0.6667, 0.8333, 0.4894], ["Ga", 0.5, 0.0, 0.4894], ["Ga", 0.6667, 0.3333, 0.4894], ["Ga", 0.8333, 0.6667, 0.4894], ["Ga", 0.8333, 0.1667, 0.4894], ["N", 0.1667, 0.6667, 0.4757], ["N", 0.3333, 1.0, 0.4757], ["N", 0.1667, 0.1667, 0.4757], ["N", 0.3333, 0.5, 0.4757], ["N", 0.5, 0.8333, 0.4757], ["N", 0.5, 0.3333, 0.4757], ["N", 0.6667, 0.6667, 0.4757], ["N", 0.8333, 1.0, 0.4757], ["N", 0.6667, 0.1667, 0.4757], ["N", 0.8333, 0.5, 0.4757], ["N", 0.0, 0.8333, 0.4757], ["N", 1.0, 0.3333, 0.4757], ["Ga", 0.1667, 0.6667, 0.4338], ["Ga", 0.3333, 1.0, 0.4338], ["Ga", 0.1667, 0.1667, 0.4338], ["Ga", 0.3333, 0.5, 0.4338], ["Ga", 0.5, 0.8333, 0.4338], ["Ga", 0.5, 0.3333, 0.4338], ["Ga", 0.6667, 0.6667, 0.4338], ["Ga", 0.8333, 1.0, 0.4338], ["Ga", 0.6667, 0.1667, 0.4338], ["Ga", 0.8333, 0.5, 0.4338], ["Ga", 0.0, 0.8333, 0.4338], ["Ga", 1.0, 0.3333, 0.4338], ["N", 0.0, 0.5, 0.4201], ["N", 0.1667, 0.8333, 0.4201], ["N", 0.0, 0.0, 0.4201], ["N", 0.1667, 0.3333, 0.4201], ["N", 0.3333, 0.6667, 0.4201], ["N", 0.3333, 0.1667, 0.4201], ["N", 0.5, 0.5, 0.4201], ["N", 0.6667, 0.8333, 0.4201], ["N", 0.5, 0.0, 0.4201], ["N", 0.6667, 0.3333, 0.4201], ["N", 0.8333, 0.6667, 0.4201], ["N", 0.8333, 0.1667, 0.4201], ["Ga", 0.0, 0.5, 0.3782], ["Ga", 0.1667, 0.8333, 0.3782], ["Ga", 0.0, 0.0, 0.3782], ["Ga", 0.1667, 0.3333, 0.3782], ["Ga", 0.3333, 0.6667, 0.3782], ["Ga", 0.3333, 0.1667, 0.3782], ["Ga", 0.5, 0.5, 0.3782], ["Ga", 0.6667, 0.8333, 0.3782], ["Ga", 0.5, 0.0, 0.3782], ["Ga", 0.6667, 0.3333, 0.3782], ["Ga", 0.8333, 0.6667, 0.3782], ["Ga", 0.8333, 0.1667, 0.3782], ["N", 0.1667, 0.6667, 0.3645], ["N", 0.3333, 1.0, 0.3645], ["N", 0.1667, 0.1667, 0.3645], ["N", 0.3333, 0.5, 0.3645], ["N", 0.5, 0.8333, 0.3645], ["N", 0.5, 0.3333, 0.3645], ["N", 0.6667, 0.6667, 0.3645], ["N", 0.8333, 1.0, 0.3645], ["N", 0.6667, 0.1667, 0.3645], ["N", 0.8333, 0.5, 0.3645], ["N", 0.0, 0.8333, 0.3645], ["N", 1.0, 0.3333, 0.3645], ["H", 0.3333, 1.0, 0.3427], ["H", 0.1667, 0.1667, 0.3427], ["H", 0.3333, 0.5, 0.3427], ["H", 0.5, 0.8333, 0.3427], ["H", 0.6667, 0.6667, 0.3427], ["H", 0.6667, 0.1667, 0.3427], ["H", 0.8333, 0.5, 0.3427], ["H", 0.0, 0.8333, 0.3427], ["H", 1.0, 0.3333, 0.3427], ["Ga", 0.9985, 0.5043, 0.998], ["Ga", 0.1686, 0.8342, 0.0066], ["Ga", 0.9994, 0.0058, 0.0057], ["Ga", 0.1658, 0.3453, 0.9982], ["Ga", 0.3382, 0.6718, 0.0013], ["Ga", 0.3357, 0.1729, 0.9995], ["Ga", 0.4997, 0.501, 0.001], ["Ga", 0.6612, 0.8339, 0.999], ["Ga", 0.501, 0.0037, 0.0011], ["Ga", 0.6681, 0.3361, 0.9982], ["Ga", 0.8259, 0.6667, 0.998], ["Ga", 0.8381, 0.1709, 0.9956], ["N", 0.167, 0.6678, 0.0147], ["N", 0.332, 0.0044, 0.0143], ["N", 0.167, 0.1739, 0.0127], ["N", 0.3348, 0.5042, 0.0147], ["N", 0.5007, 0.839, 0.015], ["N", 0.5029, 0.335, 0.0142], ["N", 0.6659, 0.6709, 0.0141], ["N", 0.8304, 0.0006, 0.0131], ["N", 0.6715, 0.1706, 0.0125], ["N", 0.8325, 0.5043, 0.0129], ["N", 0.9991, 0.8354, 0.0124], ["N", 0.9976, 0.3375, 0.0132], ["Ga", 0.1664, 0.6642, 0.0563], ["Ga", 0.3352, 0.0023, 0.0563], ["Ga", 0.1687, 0.1701, 0.0555], ["Ga", 0.3336, 0.5003, 0.0556], ["Ga", 0.5002, 0.8338, 0.0559], ["Ga", 0.5018, 0.3343, 0.0554], ["Ga", 0.6662, 0.6672, 0.0552], ["Ga", 0.8303, 0.0004, 0.0554], ["Ga", 0.6689, 0.1685, 0.0544], ["Ga", 0.833, 0.4998, 0.0546], ["Ga", 0.9978, 0.8318, 0.0563], ["Ga", 0.9992, 0.3336, 0.0545], ["N", 0.0, 0.5, 0.0693], ["N", 0.1667, 0.8333, 0.0693], ["N", 0.0, 0.0, 0.0693], ["N", 0.1667, 0.3333, 0.0693], ["N", 0.3333, 0.6667, 0.0693], ["N", 0.3333, 0.1667, 0.0693], ["N", 0.5, 0.5, 0.0693], ["N", 0.6667, 0.8333, 0.0693], ["N", 0.5, 0.0, 0.0693], ["N", 0.6667, 0.3333, 0.0693], ["N", 0.8333, 0.6667, 0.0693], ["N", 0.8333, 0.1667, 0.0693], ["Ga", 0.0, 0.5, 0.1112], ["Ga", 0.1667, 0.8333, 0.1112], ["Ga", 0.0, 0.0, 0.1112], ["Ga", 0.1667, 0.3333, 0.1112], ["Ga", 0.3333, 0.6667, 0.1112], ["Ga", 0.3333, 0.1667, 0.1112], ["Ga", 0.5, 0.5, 0.1112], ["Ga", 0.6667, 0.8333, 0.1112], ["Ga", 0.5, 0.0, 0.1112], ["Ga", 0.6667, 0.3333, 0.1112], ["Ga", 0.8333, 0.6667, 0.1112], ["Ga", 0.8333, 0.1667, 0.1112], ["N", 0.1667, 0.6667, 0.1249], ["N", 0.3333, 1.0, 0.1249], ["N", 0.1667, 0.1667, 0.1249], ["N", 0.3333, 0.5, 0.1249], ["N", 0.5, 0.8333, 0.1249], ["N", 0.5, 0.3333, 0.1249], ["N", 0.6667, 0.6667, 0.1249], ["N", 0.8333, 1.0, 0.1249], ["N", 0.6667, 0.1667, 0.1249], ["N", 0.8333, 0.5, 0.1249], ["N", 0.0, 0.8333, 0.1249], ["N", 1.0, 0.3333, 0.1249], ["Ga", 0.1667, 0.6667, 0.1668], ["Ga", 0.3333, 1.0, 0.1668], ["Ga", 0.1667, 0.1667, 0.1668], ["Ga", 0.3333, 0.5, 0.1668], ["Ga", 0.5, 0.8333, 0.1668], ["Ga", 0.5, 0.3333, 0.1668], ["Ga", 0.6667, 0.6667, 0.1668], ["Ga", 0.8333, 1.0, 0.1668], ["Ga", 0.6667, 0.1667, 0.1668], ["Ga", 0.8333, 0.5, 0.1668], ["Ga", 0.0, 0.8333, 0.1668], ["Ga", 1.0, 0.3333, 0.1668], ["N", 0.0, 0.5, 0.1805], ["N", 0.1667, 0.8333, 0.1805], ["N", 0.0, 0.0, 0.1805], ["N", 0.1667, 0.3333, 0.1805], ["N", 0.3333, 0.6667, 0.1805], ["N", 0.3333, 0.1667, 0.1805], ["N", 0.5, 0.5, 0.1805], ["N", 0.6667, 0.8333, 0.1805], ["N", 0.5, 0.0, 0.1805], ["N", 0.6667, 0.3333, 0.1805], ["N", 0.8333, 0.6667, 0.1805], ["N", 0.8333, 0.1667, 0.1805], ["Ga", 0.0, 0.5, 0.2224], ["Ga", 0.1667, 0.8333, 0.2224], ["Ga", 0.0, 0.0, 0.2224], ["Ga", 0.1667, 0.3333, 0.2224], ["Ga", 0.3333, 0.6667, 0.2224], ["Ga", 0.3333, 0.1667, 0.2224], ["Ga", 0.5, 0.5, 0.2224], ["Ga", 0.6667, 0.8333, 0.2224], ["Ga", 0.5, 0.0, 0.2224], ["Ga", 0.6667, 0.3333, 0.2224], ["Ga", 0.8333, 0.6667, 0.2224], ["Ga", 0.8333, 0.1667, 0.2224], ["N", 0.1667, 0.6667, 0.2361], ["N", 0.3333, 1.0, 0.2361], ["N", 0.1667, 0.1667, 0.2361], ["N", 0.3333, 0.5, 0.2361], ["N", 0.5, 0.8333, 0.2361], ["N", 0.5, 0.3333, 0.2361], ["N", 0.6667, 0.6667, 0.2361], ["N", 0.8333, 1.0, 0.2361], ["N", 0.6667, 0.1667, 0.2361], ["N", 0.8333, 0.5, 0.2361], ["N", 0.0, 0.8333, 0.2361], ["N", 1.0, 0.3333, 0.2361], ["H", 0.3333, 1.0, 0.2579], ["H", 0.1667, 0.1667, 0.2579], ["H", 0.3333, 0.5, 0.2579], ["H", 0.5, 0.8333, 0.2579], ["H", 0.6667, 0.6667, 0.2579], ["H", 0.6667, 0.1667, 0.2579], ["H", 0.8333, 0.5, 0.2579], ["H", 0.0, 0.8333, 0.2579], ["H", 1.0, 0.3333, 0.2579], ["O", 0.2852, 0.9966, 0.8795], ["O", 0.5953, 0.5981, 0.8037], ["O", 0.9933, 0.3232, 0.6883], ["Sc", 0.721, 0.6097, 0.7732], ["Nb", 0.7441, 0.5352, 0.8747], ["Sc", 0.9266, 0.1375, 0.8437], ["N", 0.1492, 0.1393, 0.6899], ["N", 0.2604, 0.3048, 0.7384], ["Sc", 0.5024, 0.6671, 0.663], ["O", 0.4723, 0.1657, 0.8018], ["N", 0.1111, 0.7018, 0.86], ["N", 0.2705, 0.3579, 0.8062], ["Nb", 0.2504, 0.1141, 0.7286], ["Nb", 0.6549, 0.2697, 0.8154], ["N", 0.6286, 0.3823, 0.848], ["O", 0.0622, 0.385, 0.7775], ["O", 0.7958, 0.6204, 0.6375], ["Sc", 0.4744, 0.44, 0.8305], ["O", 0.2067, 0.1138, 0.774], ["N", 0.185, 0.3926, 0.9594], ["O", 0.1473, 0.196, 0.9177], ["O", 0.3881, 0.8832, 0.7651], ["O", 0.3172, 0.6371, 0.6401], ["N", 0.3222, 0.4856, 0.686], ["Sc", 0.4846, 0.8597, 0.9369], ["O", 0.3739, 0.6717, 0.8052], ["O", 0.0801, 0.4224, 0.9084], ["Nb", 0.1709, 0.5383, 0.9415], ["Nb", 0.2773, 0.8215, 0.8773], ["Nb", 0.4395, 0.7513, 0.77], ["O", 0.5037, 0.4911, 0.6402], ["O", 0.022, 0.9906, 0.6392], ["O", 0.8521, 0.7798, 0.7416], ["Sc", 0.7283, 0.7594, 0.8309], ["N", 0.0149, 0.54, 0.9582], ["O", 0.8695, 0.1591, 0.9582], ["Sc", 0.615, 0.6565, 0.9374], ["Sc", 0.0347, 0.4833, 0.8721], ["Nb", 0.827, 0.3188, 0.6667], ["N", 0.7362, 0.4413, 0.7904], ["O", 0.6745, 0.3354, 0.9581], ["O", 0.3495, 0.1864, 0.961], ["Sc", 0.2163, 0.1359, 0.8853], ["Sc", 0.9903, 0.9411, 0.7732], ["Nb", 0.9966, 0.152, 0.7041], ["N", 0.3228, 0.601, 0.7447], ["O", 0.812, 0.4688, 0.6852], ["O", 0.3021, 0.0311, 0.6908], ["O", 0.8041, 0.6648, 0.9594], ["O", 0.3497, 0.2355, 0.8517], ["N", 0.179, 0.3377, 0.6388], ["O", 0.6412, 0.8291, 0.6384], ["O", 0.5814, 0.8101, 0.9045], ["Sc", 0.3303, 0.3117, 0.6636], ["Sc", 0.4832, 0.1414, 0.6682], ["O", 0.9934, 0.1001, 0.742], ["O", 0.6774, 0.3262, 0.6408], ["Sc", 0.9764, 0.2162, 0.9222], ["O", 0.6792, 0.1692, 0.6859], ["O", 0.6586, 0.6411, 0.686], ["O", 0.4153, 0.1481, 0.7404], ["O", 0.429, 0.2518, 0.9078], ["Sc", 0.6505, 0.9983, 0.8755], ["Sc", 0.4943, 0.1827, 0.8725], ["O", 0.8055, 0.2574, 0.7999], ["Nb", 0.3844, 0.4945, 0.7271], ["Sc", 0.8208, 0.5126, 0.9369], ["Sc", 0.1987, 0.1272, 0.822], ["Nb", 0.1739, 0.4692, 0.6604], ["O", 0.2828, 0.7322, 0.9122], ["O", 0.2633, 0.5489, 0.8604], ["O", 0.535, 0.0565, 0.9058], ["O", 0.6287, 0.8315, 0.758], ["Sc", 0.1881, 0.5022, 0.8172], ["Sc", 0.99, 0.7343, 0.7258], ["O", 0.0719, 0.0893, 0.8556], ["O", 0.9985, 0.4672, 0.6416], ["O", 0.4398, 0.8272, 0.8618], ["O", 0.8195, 0.1707, 0.6406], ["Nb", 0.0229, 0.7468, 0.8228], ["O", 0.012, 0.1085, 0.8007], ["N", 0.8588, 0.4804, 0.8926], ["O", 0.5737, 0.5746, 0.7388], ["O", 0.9365, 0.5547, 0.7457], ["O", 0.5086, 0.3348, 0.682], ["O", 0.8602, 0.7046, 0.8537], ["O", 0.496, 0.494, 0.9622], ["O", 0.4829, 0.0057, 0.9625], ["Nb", 0.914, 0.4554, 0.7804], ["O", 0.6225, 0.137, 0.8491], ["O", 0.0093, 0.8095, 0.6868], ["N", 0.0436, 0.5957, 0.8052], ["O", 0.8558, 0.1341, 0.8865], ["O", 0.1786, 0.8508, 0.6389], ["Nb", 0.1333, 0.9525, 0.6639], ["O", 0.8314, 0.9983, 0.693], ["Sc", 0.336, 0.343, 0.9366], ["Sc", 0.691, 0.7928, 0.7206], ["Nb", 0.6787, 0.507, 0.6662], ["O", 0.7471, 0.9435, 0.8428], ["O", 0.6846, 0.558, 0.9115], ["Nb", 0.1473, 0.273, 0.776], ["O", 0.3344, 0.1554, 0.6401], ["O", 0.0173, 0.3529, 0.8416], ["O", 0.1361, 0.9169, 0.7434], ["O", 0.4048, 0.5369, 0.914], ["O", 0.3358, 0.6963, 0.9626], ["O", 0.5135, 0.0095, 0.6422], ["O", 0.5572, 0.8151, 0.6924], ["Nb", 0.4392, 0.6458, 0.8794], ["Sc", 0.5039, 0.1702, 0.9385], ["N", 0.8813, 0.7721, 0.7998], ["Sc", 0.6645, 0.9828, 0.6656], ["Sc", 0.3257, 0.0086, 0.7789], ["N", 0.1722, 0.9215, 0.8128], ["O", 0.6259, 0.8191, 0.9606], ["N", 0.5601, 0.6053, 0.8598]]}, "definitions": "The barrier for holes is the channel's valence edge less the insulator's, and that for electrons is the insulator's conduction edge less the channel's. By our own rule, the glass's valence edge passes over one filled level for every 20 anions, which in oxides usually puts it 0.2 to 0.7 eV under the highest, and with nitrogen can put it further. Its conduction edge passes over up to as many empty levels that are spread over fewer than ten atoms.", "run_times": ["r²SCAN and HSE06 on the channel's crystal (4 atoms): 11 s on 16 vCPUs (Intel Xeon).", "melt, quench and vibrations of the glass with PET-MAD, 6 runs (109 atoms): 1,746 to 2,359 s each on 4 vCPUs (AMD EPYC).", "r²SCAN relaxation of the glass in the DFT code, 6 runs (109 atoms): 210 to 830 s each on 16 vCPUs (Intel Xeon).", "levels of the glass in the DFT code, once with HSE06 and twice with dielectric-dependent PBE0, 6 runs (109 atoms): 312 to 743 s each on 16 vCPUs (Intel Xeon).", "melt and quench of the insulator on the channel with PET-MAD, 10 runs (285 atoms): 1,357 to 1,945 s each on 16 vCPUs (AMD EPYC).", "r²SCAN relaxation of the stack in the DFT code, 10 runs (375 atoms): 608 to 1,075 s each on 16 vCPUs (Intel Xeon)."]}